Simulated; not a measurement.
{"formula": "Ag2GeO3", "space_group": "P2_12_12_1", "property": "Seebeck coefficient against doping and temperature", "of": {"carriers": "electrons"}, "method": {"name": "Boltzmann equation at a constant relaxation time, on HSE06's bands with spin–orbit coupling, as our own script fitted them to its levels and r²SCAN's", "program": "The DFT code and BoltzTraP2 26.3.1", "known_error": "In our tests on 16 doped crystals with gaps under 1 eV in r²SCAN, it missed 66 measured coefficients by 20 μV/K in the median, and nine in ten by under 70. Our checks add no k-points between the lines that a note describes, so a value can occasionally be off by several times what they show, above all where many bands cross near an edge, as in a supercell."}, "notes": ["Each mass is that of one parabolic band with as many electrons and the same conductivity or Seebeck coefficient.", "The values without an axis are for grains of all orientations side by side.", "While one sign of carrier conducts, the coefficient depends on how the relaxation time changes with energy, and not on its length. The second set of values has scattering in proportion to the density of states, which in doped crystals missed measurements by more, nearly always falling short, and sometimes had the wrong sign.", "The highest power factor is sought among the dopings of 10¹⁷ to 10²¹ per cm³ that give the coefficient the carriers' own sign, and leave the Fermi level within 0.5 eV of the gap.", "Doping only moves the Fermi level in the static crystal's bands, which is crude at 10²¹ per cm³. Phonon drag and polarons are left out, and whether the crystal can be so doped or so heated isn't calculated.", "The remaining notes are on the crystal's structure and ground state.", "r²SCAN puts Cu's and Ag's filled d levels too high, so such a compound's gap is typically 0.8 to 1.5 eV too narrow, and can close."], "structure": {"cell": {"a": 4.655, "b": 6.985, "c": 10.569}, "sites": [["Ag", "4a", 0.0174, 0.1039, 0.2729], ["Ag", "4a", 0.0905, 0.1292, 0.6245], ["Ge", "4a", 0.019, 0.6319, 0.5646], ["O", "4a", 0.1516, 0.9154, 0.959], ["O", "4a", 0.1945, 0.6436, 0.7107], ["O", "4a", 0.2279, 0.3282, 0.9404]], "relaxed_in": "r²SCAN", "starting_structure": "a calculated one from the Materials Project"}, "values": {"net_doping_per_cm3": [1e+18, 1e+19, 1e+20, 1e+21], "seebeck_coefficient_microvolt_per_K": {"300 K": [-375, -186, -56, null], "600 K": [-465, -270, -104, null], "900 K": [-517, -322, -142, null]}, "seebeck_coefficient_with_scattering_by_density_of_states_microvolt_per_K": {"300 K": [-333, -148, -36, null], "600 K": [-419, -226, -71, null], "900 K": [-470, -275, -103, null]}, "seebeck_coefficient_by_axis_microvolt_per_K": {"a": {"300 K": [null, -187, -56, null], "600 K": [-465, -271, -104, null], "900 K": [-517, -322, -142, null]}, "b": {"300 K": [-378, -189, -57, null], "600 K": [-468, -273, -106, null], "900 K": [-521, -325, -145, null]}, "c": {"300 K": [-372, null, -55, null], "600 K": [-462, -268, -102, null], "900 K": [-515, -320, -141, null]}}, "conductivity_over_relaxation_time_1e18_per_ohm_m_s": {"300 K": [0.072, 0.71, 6.8, null], "600 K": [0.07, 0.69, 6.7, null], "900 K": [0.068, 0.68, 6.6, null]}, "conductivity_over_relaxation_time_by_axis_1e18_per_ohm_m_s": {"a": {"300 K": [null, 0.71, 6.8, null], "600 K": [0.07, 0.7, 6.8, null], "900 K": [0.069, 0.68, 6.6, null]}, "b": {"300 K": [0.052, 0.53, 5.2, null], "600 K": [0.052, 0.52, 5.2, null], "900 K": [0.052, 0.52, 5.1, null]}, "c": {"300 K": [0.091, null, 8.4, null], "600 K": [0.087, 0.87, 8.2, null], "900 K": [0.084, 0.84, 8.1, null]}}, "undoped_seebeck_coefficient_microvolt_per_K": {"600 K": -819, "900 K": -617}, "undoped_seebeck_coefficient_with_scattering_by_density_of_states_microvolt_per_K": {"600 K": -1088, "900 K": -733}, "undoped_seebeck_coefficient_by_axis_microvolt_per_K": {"a": {"600 K": -694, "900 K": -558}, "b": {"600 K": -804, "900 K": -588}, "c": {"600 K": -942, "900 K": -686}}, "undoped_conductivity_over_relaxation_time_1e18_per_ohm_m_s": {"600 K": 2.6e-05, "900 K": 0.0032}, "undoped_conductivity_over_relaxation_time_by_axis_1e18_per_ohm_m_s": {"a": {"600 K": 2.8e-05, "900 K": 0.0033}, "b": {"600 K": 2e-05, "900 K": 0.0025}, "c": {"600 K": 3.1e-05, "900 K": 0.0038}}, "undoped_carriers_of_each_sign_per_cm3": {"600 K": 330000000000000.0, "900 K": 4.2e+16}, "fermi_level_above_the_conduction_band_bottom_eV": {"300 K": [-0.05, 0.03, 0.19, null], "600 K": [-0.15, -0.02, 0.18, null], "900 K": [-0.27, -0.09, 0.16, null]}, "conductivity_mass_in_electron_masses": {"300 K": [0.39, 0.4, 0.41, null], "600 K": [0.4, 0.41, 0.42, null], "900 K": [0.41, 0.41, 0.43, null]}, "seebeck_mass_in_electron_masses": {"300 K": [0.4, 0.39, 0.41, null], "600 K": [0.4, 0.4, 0.41, null], "900 K": [0.4, 0.4, 0.41, null]}, "highest_power_factor_over_relaxation_time_1e10_W_per_m_K2_s": {"300 K": null, "600 K": 7.5, "900 K": 13}, "doping_at_that_power_factor_per_cm3": {"300 K": null, "600 K": 6e+19, "900 K": 1e+20}, "seebeck_coefficient_at_that_power_factor_microvolt_per_K": {"300 K": null, "600 K": -132, "900 K": -135}, "gap_of_these_bands_eV": 1.29}, "ground_state": {"method": "r²SCAN", "program": "dft", "energy_above_hull_meV_per_atom": 15, "magnetic_order": "none"}, "notes_on_the_results": {"notes": ["The bands are r²SCAN's, corrected by a fit to HSE06's own levels at 38 k-points. Near the edges the fit misses a point that is left out of it by about 4 meV, on average.", "The bands have a gap of 1.29 eV, against a gap of 0.42 eV in r²SCAN with spin–orbit coupling.", "Within 0.3 eV of their bottom, the conduction bands have minima at Γ (one valley).", "The sums count the calculated bands' states within 1.2 eV of the band edges, with BoltzTraP2's limit on the Fermi function's argument (fd._FD_XMAX) set to 60. For the second set, our script finds the mean squared velocity at each energy in bins of 0.005 meV, on up to eight randomly shifted k-meshes.", "BoltzTraP2 interpolated the bands from 302 k-points that symmetry leaves distinct, and misses further points near the edges by about 1 meV. The crystal's lattice planes lie up to 10.6 Å apart, so each k-point near a band edge was put on a line of 12 across the zone, at right angles to those planes. As a check, the sums were repeated with lines of half as many, and with a Fourier series that is smoother from one line to the next, each time with other random shifts. That changes the given tables of Seebeck coefficients and conductivities by 5% or less, with a coefficient's size taken as at least 86 μV/K and at most 500. Any that it changes by over 5%, or doesn't give, is null, as is an axis's coefficient wherever its conductivity is. So is any mass or power factor that rests on one, or itself changes by over 10%, or whose best doping isn't settled.", "The undoped values hang on the gap, and the coefficient above all on the assumption that electrons and holes have the same relaxation time. At 600 and 900 K they hold only for a perfect crystal, since a real one's defects can outnumber so few carriers. At 300 K so few carriers cross the gap that they aren't given.", "A Seebeck coefficient is also null where the Fermi level would lie over 0.5 eV beyond the gap, which wasn't calculated."]}, "run_times": {"this_property": ["r²SCAN+SOC single point with band energies, 10 runs (24 atoms, 48 k-points): from 39 s (bands at 4 k-points) to 6.0 min (bands at 48 k-points) on 16 vCPUs, summing to 21 min.", "Gaussian-process model of a hybrid's correction to the bands, 3 runs: 1 to 2 s each on 4 vCPUs (Intel Xeon), summing to 5 s.", "HSE06+SOC single point with band energies, 5 runs (24 atoms, 18 k-points, bands at 6 k-points, light settings): 4.7 to 5.2 min each on 32 vCPUs (AMD EPYC), summing to 25 min.", "BoltzTraP2, band interpolation and Boltzmann transport, 3 runs (24 atoms, 20 bands): from 16 s (204 irreducible k-points) to 17 s (302 irreducible k-points) on 4 vCPUs (Intel Xeon), summing to 49 s.", "BoltzTraP2, band interpolation and search for valleys (24 atoms, 20 bands, 116 irreducible k-points): 3 s on 4 vCPUs (Intel Xeon).", "Together these used 19 vCPU-hours."]}}